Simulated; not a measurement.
{"formula": "In2CrS4", "space_group": "Imma", "property": "relaxed structure and formation energy", "method": {"name": "r²SCAN", "program": "dft", "known_error": "On magnetic metals in our tests, it missed measured formation enthalpies by 0.08 eV per atom and volumes by 2% on average. Its competing phases and elements may have used one too. Put on one zero, their energies agreed within 0.13 meV per atom in nine of ten, but about one magnetic run in fifty ended in another state."}, "notes": ["A learned potential took the relaxation's first steps, and DFT finished it. No distortion of lower symmetry was looked for, except any that an order of spins or orbitals brings, so the crystal may be unstable against one.", "The hull is built from a list of measured and predicted phases of these elements, in the same method. Most of those were relaxed by a learned potential and then loosely by DFT, which in a few left the potential's cell as it was.", "In our tests the cohesive energies of 22 transition metals missed by 0.4 eV per atom on average, and a compound carries its elements' errors in proportion.", "A label such as In1 counts that element's sites, in the structure's order.", "r²SCAN can give a metal moments that are too large, or that the real one lacks, and can choose the wrong order."], "caution": "Some of these results are doubtful; see the notes after them.", "structure": {"cell": {"a": 7.289, "b": 7.524, "c": 11.145}, "sites": [["In", "4a", 0, 0, 0], ["In", "4e", 0, 0.25, 0.6387], ["Cr", "4c", 0.25, 0.25, 0.25], ["S", "8h", 0, 0.0293, 0.2369], ["S", "8i", 0.2463, 0.25, 0.0127]], "relaxed_in": "r²SCAN", "before_relaxation": {"source": "a calculated one from the Materials Project", "space_group": "Imma", "cell": {"a": 7.497, "b": 7.758, "c": 10.709}, "sites": [["In", "4a", 0, 0, 0], ["In", "4e", 0, 0.25, 0.634], ["Cr", "4c", 0.25, 0.25, 0.25], ["S", "8h", 0, 0.0414, 0.2456], ["S", "8i", 0.238, 0.25, 0.0216]]}}, "values": {"formation_energy_eV_per_atom": -0.804, "energy_above_hull_meV_per_atom": 45, "cohesive_energy_eV_per_atom": 3.68, "band_gap_eV": 0.0, "states_at_fermi_level_per_eV_per_atom": 0.08, "unenhanced_sommerfeld_coefficient_mJ_per_K2_per_mol_of_atoms": 0.19, "density_g_per_cm3": 4.45, "volume_Å3_per_atom": 21.83, "magnetic_order": "antiferromagnetic", "kind_of_order_is_decided_in_this_method": false, "net_moment_μB_per_formula_unit": 0.0, "dimensions_of_bonding": 3, "is_polar": false, "nearest_neighbours_Å": {"Cr–S": 2.47, "In–S": 2.5}, "neighbours": {"In1": "6 S (4 at 2.60 and 2 at 2.65 Å) [InS₆ octahedron, angles 83 to 97°]", "In2": "4 S (2 at 2.50 and 2 at 2.52 Å) [InS₄ tetrahedron, angles 95 to 113°]", "Cr": "6 S (4 at 2.47 and 2 at 2.64 Å) [CrS₆ octahedron, angles 84 to 96°]", "S1": "2 Cr at 2.47 Å and 2 In at 2.52 and 2.65 Å", "S2": "3 In (1 at 2.50 and 2 at 2.60 Å) and 1 Cr at 2.64 Å"}, "shortest_distances_of_other_pairs_Å": {"Cr–Cr": 3.64, "In–In": 3.76, "In–Cr": 3.82}, "lowest_mixture_of_other_formulas": [{"formula": "Cr2S3", "space_group": "R-3", "share_of_atoms": 0.357, "formation_energy_eV_per_atom": -1.044, "structure_is_from": "the Materials Project"}, {"formula": "In2S3", "space_group": "I4_1/amd", "share_of_atoms": 0.357, "formation_energy_eV_per_atom": -0.767, "structure_is_from": "the Materials Project"}, {"formula": "InS", "space_group": "P6_3/mmc", "share_of_atoms": 0.286, "formation_energy_eV_per_atom": -0.707, "structure_is_by_analogy": true}], "energy_above_that_mixture_meV_per_atom": 45}, "measured": ["Measured on CrIn2S4 (spinel, Fd-3m): density 4.58 g/cm³ (X-ray density)."], "notes_on_the_results": {"notes": ["The states at the Fermi level are averaged over about 0.1 eV. Its bands overlap so little that this average may be what gives it most of them, so they and the Sommerfeld coefficient are only rough.", "Through its 6 S, In1 shares edges with 2 In and 4 Cr, and corners with 6 In (In–S–In 118 to 119°). Through its 4 S, In2 shares corners with 6 In (In–S–In 118 to 119°) and 6 Cr. Through its 6 S, Cr shares edges with 4 In and 2 Cr, and corners with 6 In.", "The formation energy is relative to tetragonal In, antiferromagnetic bcc Cr and orthorhombic S₈.", "The InS in the mixture lies 5 meV per atom below a measured form, which is in space group Pnnm (COD 1540925).", "Learned potentials relaxed some other structures of this formula and put them higher, and DFT didn't calculate them, so one may still be lower.", "The magnetic order is undecided, since the lowest states are too close to rank with confidence.", "It has no gap, as the valence and conduction bands overlap, by at least 0.08 eV.", "Its bands, in r²SCAN, touch or overlap only slightly, and that functional can close a real gap."]}, "run_times": {"relaxation_and_ground_state": ["The learned potential PET-OMat, first guess at the structure, which DFT may not use (14 atoms): 9 s on 4 vCPUs (AMD EPYC).", "r²SCAN single point (14 atoms, 3×3×3 k-mesh, spin-polarised): 13 s on 4 vCPUs (AMD EPYC).", "r²SCAN single point, 20 runs (spin-polarised): from 9 s (14 atoms, 144 k-points, light settings) to 47 s (56 atoms, 48 k-points, light settings) on 16 vCPUs (AMD EPYC), summing to 6.1 min.", "r²SCAN relaxation, 3 runs (14 atoms, spin-polarised): from 30 s (5×5×5 k-mesh, 11 steps) to 33 s (5×5×5 k-mesh, 10 steps) on 16 vCPUs (AMD EPYC), summing to 96 s.", "r²SCAN single point with band energies, 3 runs (14 atoms, 300 k-points, spin-polarised): from 23 s (bands at 30 k-points) to 52 s (bands at 239 k-points) on 16 vCPUs (AMD EPYC), summing to 1.7 min.", "Together these used 2.5 vCPU-hours."]}}